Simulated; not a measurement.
{"formula": "C12H6N18ORb2", "space_group": "C2/c", "property": "band gap", "method": {"name": "HSE06, without phonons or spin–orbit coupling, but for the values that name the coupling", "program": "dft", "known_error": "In our tests on crystals other than halides to which it gave 4 to 6 eV, HSE06 missed 14 measured band gaps by 0.4 eV on average, nearly always too narrow, and 28 edges of absorption by as much, either way."}, "notes": ["HSE06's band edges were sought on its k-mesh, at points where the ground state's bands lie at or near their edges, and where its own levels pointed to a narrower gap. So a place that symmetry doesn't fix is usually taken from those bands, and is only rough.", "Coordinates of k are in the reciprocal axes of the conventional cell."], "values": {"band_gap_eV": 4.68, "gap_type": "direct", "valence_top_at": "near k = (0.5, 0, 0)", "conduction_bottom_at": "near k = (0.5, 0, 0)", "least_direct_gap_eV": 4.68, "band_gap_with_spin_orbit_eV": 4.68}, "structure": {"cell": {"a": 19.989, "b": 5.003, "c": 21.23, "beta": 110.49}, "sites": [["Rb", "8f", 0.0928, 0.1686, 0.2175], ["C", "8f", 0.0206, 0.2833, 0.4528], ["C", "8f", 0.1222, 0.0703, 0.881], ["C", "8f", 0.1393, 0.3385, 0.5159], ["C", "8f", 0.2115, 0.102, 0.6135], ["C", "8f", 0.2289, 0.3646, 0.7949], ["C", "8f", 0.2382, 0.0577, 0.426], ["O", "4e", 0, 0.53, 0.25], ["N", "8f", 0.0378, 0.2021, 0.0643], ["N", "8f", 0.0639, 0.0567, 0.8426], ["N", "8f", 0.0819, 0.3973, 0.465], ["N", "8f", 0.1469, 0.1451, 0.5623], ["N", "8f", 0.1791, 0.3206, 0.747], ["N", "8f", 0.185, 0.1008, 0.9274], ["N", "8f", 0.1984, 0.4848, 0.5226], ["N", "8f", 0.2123, 0.0996, 0.1537], ["N", "8f", 0.2314, 0.2454, 0.3801], ["H", "8f", 0.0253, 0.3481, 0.7863], ["H", "8f", 0.1043, 0.0204, 0.5604], ["H", "8f", 0.1938, 0.365, 0.9873]], "relaxed_in": "r²SCAN+rVV10", "starting_structure": "a measured one from the Crystallography Open Database"}, "ground_state": {"method": "r²SCAN+rVV10", "program": "dft", "energy_above_hull_meV_per_atom": 141, "band_gap_eV": 3.82, "magnetic_order": "none"}, "notes_on_the_results": {"notes": ["The valence bands are as high at Γ, to within 0.01 eV.", "Spin–orbit coupling doesn't change the gap in r²SCAN on this structure, and so is taken not to change HSE06's."]}, "run_times": {"this_property": ["HSE06 single point with band energies (78 atoms, 5 k-points, bands at 7 k-points): 41 s on 32 vCPUs (AMD EPYC).", "r²SCAN single point, 2 runs (78 atoms): 9 s (12 k-points) and 19 s (48 k-points) on 16 vCPUs (AMD EPYC).", "r²SCAN single point with band energies, 3 runs (78 atoms, 12 k-points): from 28 s (bands at 30 k-points) to 36 s (bands at 41 k-points) on 16 vCPUs (AMD EPYC), summing to 97 s.", "r²SCAN+SOC single point with band energies (78 atoms, 12 k-points, with a search for the band edges over many further k-points): 48 s on 16 vCPUs (AMD EPYC).", "Together these used 68 vCPU-minutes.", "Of these, the runs added for a study of the band edges with spin–orbit coupling (methods run: r²SCAN, r²SCAN+SOC) used 46 vCPU-minutes.", "A calculation may also rest on runs that weren't added for it."]}}